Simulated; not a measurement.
{"formula": "BaCl2·H2O", "space_group": "Pnma", "property": "effective masses", "method": {"name": "r²SCAN without spin–orbit coupling or phonons, as the bare bands' conductivity masses, averaged over each edge's carriers at 300 K", "program": "The DFT code and BoltzTraP2 26.3.1", "known_error": "In our tests against HSE06 with spin–orbit coupling, r²SCAN's mean masses were 8% off for the electrons of 12 semiconductors and 13% off for the holes of nine, which were mostly too light."}, "notes": ["A carrier's mass is the harmonic mean over directions.", "The distance to the next band is the least at one k-point, among the states within 0.1 eV of the edge.", "The remaining notes are on the crystal's structure and ground state.", "The gap in r²SCAN is typically 20 to 30% too narrow, by our tests."], "structure": {"cell": {"a": 11, "b": 4.515, "c": 9.124}, "sites": [["Ba", "4c", 0.1916, 0.25, 0.1013], ["O", "4c", 0.1535, 0.25, 0.5912], ["H", "4c", 0.0824, 0.25, 0.6551], ["H", "4c", 0.1185, 0.25, 0.494], ["Cl", "4c", 0.3783, 0.25, 0.8297], ["Cl", "4c", 0.3967, 0.25, 0.377]], "relaxed_in": "r²SCAN", "starting_structure": "a calculated one from the Materials Project"}, "values": {"electron_mass_mₑ": 0.46, "electron_masses_by_direction_mₑ": {"along b": 0.42, "along c": 0.48, "along a": 0.48}, "electron_density_of_states_mass_mₑ": 0.45, "effective_density_of_conduction_states_at_300_K_per_cm3": 7.6e+18, "conduction_bottom_at": "Γ", "distance_to_the_next_conduction_band_eV": 0.07, "hole_mass_mₑ": 2.5, "hole_masses_by_direction_mₑ": {"along a": 1.5, "along b": 2.9, "along c": 4.6}, "hole_density_of_states_mass_mₑ": 2.5, "effective_density_of_valence_states_at_300_K_per_cm3": 9.9e+19, "valence_top_at": "Γ", "distance_to_the_next_valence_band_eV": 0.03}, "ground_state": {"method": "r²SCAN", "program": "dft", "energy_above_hull_meV_per_atom": 1, "magnetic_order": "none"}, "run_times": {"this_property": ["r²SCAN single point with band energies, 6 runs (24 atoms, 24 k-points): from 9 s (bands at 31 k-points) to 29 s (bands at 320 k-points) on 16 vCPUs (AMD EPYC), summing to 1.9 min.", "BoltzTraP2, band interpolation and Boltzmann transport (24 atoms, 12 bands, 379 irreducible k-points): 8 s on 4 vCPUs (AMD EPYC).", "Together these used 31 vCPU-minutes."]}}